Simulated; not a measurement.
{"material": "amorphous Zr₇₉Nb₂₁ oxide", "family": "amorphous high-κ oxides", "design": {"base": "Zr", "second": "Nb", "second_percent": 21, "third": null, "third_percent": 0, "fourth": null, "fourth_percent": 0, "nitrogen": 0}, "nominal_atomic_percent": {"Nb": 6.76, "O": 67.79, "Zr": 25.44}, "method": "One cell of this glass, which learned potentials quenched from the melt and DFT then relaxed. One cell's values scatter about the glass's. Springs kept the hot anions from pairing. So fast a quench leaves more disorder than a real glass has, and the composition may really crystallise or unmix. VASP then calculated the cells in r²SCAN+rVV10 at one k-point, without spin. A cell counts as relaxed if no force is over 0.15 eV/Å. A learned potential proposes how the ions follow a strain or a field, and directions in which it slides are pinned. That can leave one cell's modulus a fifth too high. The moduli are Voigt's averages, an upper bound. Neighbours are counted within 1.32 times the cation's usual distance to its three nearest anions, and their means are over the cations. The mean bond length averages each kind of bond's median. The formation energy is from the elements' crystals and molecules, whose runs had their own cutoff and k-meshes, with no correction. The electrons' responses are plain r²SCAN's. The spectrum is of independent electrons on a finer mesh, with the empty bands raised by HSE06's shift. Tauc's line is fitted where α is 30,000 to 200,000 per cm, and no gap is given where it ends well below the cells' lowest transitions. The index is at 633 nm, from ε∞ in a finite field, with that spectrum's dispersion.", "check_against_measurements": {"summary": "Against measurements on dense films and bulk glasses of oxides and oxynitrides, this method's mean error, and its root-mean-square error in a change, were: density 1% low and 5% (45 cases); Young's modulus 18% low and 21% (29 cases); index 1% high and 3% (34 cases); dielectric constant κ 3% low and 37% (76 cases); Tauc gap 13% low and 23% (31 cases, and 1 with no value). Over amorphous materials of all sorts, they were 1% high and 2% for 50 bond lengths, and 1% high and 13% for 53 coordination numbers. No formation energy or thermal conductivity was compared.", "properties": {"density": {"bar": "met", "least_change_taken_as_resolved": "12%"}, "Young's modulus": {"bar": "missed, with an error in a change of 21% (23% among films), against a bar of 11% and 64% for predicting no change", "least_change_taken_as_resolved": "26%"}, "refractive index": {"bar": "missed, with an error in a change of 4.1% among films, against a bar of 3.5% and 19% for predicting no change", "least_change_taken_as_resolved": "7%"}, "dielectric constant κ": {"bar": "missed, with an error in a change of 37% (45% among films), against a bar of 15% and 90% for predicting no change", "least_change_taken_as_resolved": "57%"}, "Tauc gap": {"bar": "missed, with an error in a change of 23%, against a bar of 9% and 39% for predicting no change", "least_change_taken_as_resolved": "26%"}, "mean bond length": {"bar": "missed, with an error in a change of 2.7% among films, against a bar of 2% and 22% for predicting no change", "least_change_taken_as_resolved": "4%"}, "mean coordination number": {"bar": "missed, with an error in a change of 13% (15% among films), against a bar of 10% and 69% for predicting no change", "least_change_taken_as_resolved": "17%"}}}, "known_limit": "In the comparison with measurements, five of nine films with much La or Zr had a calculated κ of 1.6 to 1.8 times the measured one, though two of LaLuO₃ had a third too little. So a rise in κ that comes from adding either may not be real.", "atoms_in_the_cell": {"Nb": 6, "O": 67, "Zr": 26}, "density_g_per_cm3": 5.599, "youngs_modulus_gpa": 141.8, "mean_coordination": 6.688, "mean_bond_length_angstrom": 2.118, "formation_energy_ev_per_atom": -3.497, "static_dielectric_constant": 26.294, "refractive_index": 2.264, "tauc_gap_ev": 4.542, "bulk_modulus_gpa": 145.306, "shear_modulus_gpa": 53.015, "electronic_dielectric_constant": 4.922, "hse06_gap_between_levels_at_gamma_ev": 4.406, "failures": [], "structure_from_the_learned_potential": {"cubic_cell_side_angstrom": 10.673, "positions_angstrom": {"Nb": [[0.491, 8.878, 4.832], [0.572, 6.748, 0.888], [8.018, 9.428, 9.66], [3.53, 0.983, 6.882], [2.559, 5.153, 4.44], [8.219, 10.652, 3.252]], "O": [[1.082, 4.086, 4.942], [3.084, 2.935, 6.74], [3.961, 1.322, 1.481], [2.283, 0.593, 8.226], [4.319, 9.699, 7.092], [9.683, 6.523, 10.573], [8.012, 5.573, 5.322], [2.554, 5.561, 6.706], [7.201, 9.557, 2.231], [5.049, 6.899, 3.083], [9.961, 4.133, 8.76], [5.141, 6.513, 6.942], [2.054, 9.442, 3.977], [2.702, 7.096, 1.173], [6.892, 0.163, 10.444], [10.164, 5.556, 6.745], [9.387, 8.708, 8.219], [0.32, 3.274, 0.918], [1.505, 5.772, 10.134], [4.619, 9.991, 3.187], [4.12, 10.414, 10.231], [2.592, 4.114, 2.807], [6.905, 1.429, 3.172], [10.042, 10.042, 3.476], [7.443, 3.461, 8.463], [8.113, 5.081, 1.545], [6.107, 2.632, 0.687], [4.083, 7.269, 9.309], [4.816, 5.278, 1.275], [9.552, 9.959, 10.609], [0.169, 5.543, 2.355], [4.392, 5.019, 4.876], [4.649, 4.857, 8.918], [10.185, 2.776, 6.611], [9.128, 1.196, 2.026], [7.45, 6.918, 3.211], [7.343, 8.058, 10.643], [7.146, 8.057, 5.888], [0.215, 8.175, 2.15], [1.583, 3.018, 8.914], [4.702, 1.886, 8.724], [4.904, 8.411, 1.067], [1.224, 1.31, 2.725], [2.579, 0.73, 5.389], [6.319, 3.851, 3.13], [5.401, 1.052, 6.044], [1.43, 8.003, 6.18], [9.834, 7.45, 4.731], [0.96, 8.7, 10.543], [10.021, 0.895, 8.496], [4.235, 7.956, 5.114], [2.182, 8.764, 8.465], [2.129, 6.802, 3.854], [2.505, 9.747, 1.634], [3.328, 3.412, 0.247], [9.306, 3.667, 3.409], [6.189, 3.972, 6.272], [6.646, 5.701, 10.296], [6.56, 8.744, 8.332], [10.539, 10.137, 6.127], [7.514, 0.415, 7.875], [8.548, 2.893, 10.618], [7.991, 2.374, 5.679], [1.132, 0.701, 10.501], [7.901, 10.499, 5.197], [7.904, 6.035, 8.03], [4.266, 2.275, 3.827]], "Zr": [[7.902, 2.938, 1.942], [0.598, 3.265, 2.813], [6.102, 2.578, 4.782], [5.919, 6.681, 4.883], [3.064, 8.691, 10.408], [3.053, 0.64, 3.357], [9.175, 0.949, 6.607], [0.492, 9.866, 8.867], [6.047, 6.811, 8.752], [3.295, 7.82, 6.971], [4.389, 4.434, 7.037], [10.556, 2.439, 9.85], [8.974, 7.202, 6.662], [9.052, 5.754, 3.45], [4.567, 3.334, 2.004], [0.943, 4.103, 7.22], [8.423, 4.1, 6.791], [3.426, 5.392, 10.457], [8.511, 4.956, 10.025], [5.39, 10.363, 1.281], [3.48, 8.186, 2.947], [3.065, 1.583, 10.054], [6.372, 6.681, 1.5], [6.582, 2.003, 9.46], [6.332, 9.887, 6.607], [0.439, 10.131, 1.553]]}}, "structure_relaxed_by_dft": {"cubic_cell_side_angstrom": 10.587, "positions_angstrom": {"Nb": [[0.475, 8.697, 4.544], [0.62, 6.83, 0.878], [8.011, 9.539, 9.465], [3.487, 0.966, 6.942], [2.414, 5.186, 4.332], [8.088, 10.415, 3.24]], "O": [[1.08, 4.012, 4.864], [2.944, 3.029, 6.795], [3.79, 1.45, 1.598], [2.218, 0.347, 8.236], [3.989, 9.619, 6.871], [9.579, 6.544, 0.049], [8.032, 5.396, 5.175], [2.451, 5.568, 6.63], [7.124, 9.245, 2.27], [4.98, 6.875, 3.061], [9.87, 4.065, 8.673], [4.945, 6.557, 6.905], [2.186, 9.456, 4.247], [2.72, 7.133, 1.28], [6.808, 0.183, 10.44], [10.129, 5.406, 6.628], [9.305, 8.523, 8.099], [0.012, 3.256, 0.828], [1.489, 5.768, 10.139], [4.615, 10.135, 3.321], [4.109, 10.496, 10.244], [2.579, 4.221, 2.699], [6.744, 1.238, 3.002], [9.956, 9.945, 3.521], [7.23, 3.56, 8.365], [8.291, 4.725, 1.439], [5.994, 2.457, 0.728], [4.469, 7.251, 9.844], [4.896, 5.279, 1.286], [9.323, 9.793, 0.125], [0.303, 5.565, 2.42], [4.204, 5.087, 4.798], [4.611, 4.914, 8.854], [10.123, 2.593, 6.694], [9.057, 1.012, 1.989], [7.37, 6.647, 2.98], [7.13, 8.122, 10.269], [7.201, 7.768, 5.662], [0.428, 8.211, 2.317], [1.54, 2.908, 8.916], [4.546, 1.914, 8.566], [4.843, 8.649, 1.258], [1.132, 1.332, 2.764], [2.458, 0.997, 5.458], [6.394, 3.744, 3.129], [5.32, 0.968, 6.031], [0.963, 8.018, 6.45], [9.81, 7.233, 4.528], [0.986, 8.703, 10.345], [10.106, 0.495, 8.44], [4.637, 8.115, 5.059], [2.507, 8.231, 8.405], [2.159, 7.064, 4.308], [2.469, 9.759, 1.747], [3.337, 3.483, 0.266], [9.298, 3.473, 3.388], [6.074, 4.072, 6.025], [6.726, 5.763, 10.257], [6.452, 8.801, 7.955], [10.383, 9.986, 5.96], [7.58, 0.578, 8.064], [8.362, 2.623, 10.346], [7.923, 2.301, 5.692], [1.135, 0.918, 0.065], [7.697, 10.339, 5.145], [7.887, 6.009, 7.884], [4.218, 2.406, 3.895]], "Zr": [[7.911, 2.756, 1.81], [0.598, 3.269, 2.653], [6.104, 2.453, 4.754], [6.033, 6.348, 4.735], [3.139, 8.74, 10.42], [2.964, 0.767, 3.469], [9.081, 0.82, 6.605], [0.695, 9.339, 8.17], [6.079, 6.87, 8.651], [3.089, 7.675, 6.526], [4.315, 4.468, 6.988], [10.381, 2.218, 9.672], [9.043, 7.103, 6.532], [8.989, 5.537, 3.323], [4.586, 3.399, 2.038], [0.983, 3.975, 7.17], [8.385, 4.046, 6.771], [3.466, 5.462, 10.446], [8.495, 4.886, 9.977], [5.388, 0.051, 1.383], [3.563, 8.312, 3.01], [2.958, 1.676, 10.06], [6.184, 6.972, 1.347], [6.51, 1.961, 9.291], [5.924, 9.442, 6.121], [0.38, 10.174, 1.483]]}}, "run_times": ["melt and quench on the learned potential PET-MAD-S 1.6 (with VASP's single points, to correct its pressure), 6 runs (96 to 103 atoms): 2,955 to 6,597 s each on 4 vCPUs (AMD EPYC, Intel Xeon).", "r²SCAN+rVV10 relaxation in VASP, 6 runs (96 to 103 atoms): 347 to 979 s each on 16 vCPUs (AMD EPYC, Intel Xeon).", "r²SCAN response to a field in VASP, 4 runs (96 to 103 atoms): 2,160 to 2,934 s each on 16 vCPUs (AMD EPYC).", "r²SCAN+rVV10 force constants in VASP, 4 runs (96 to 103 atoms): 561 to 659 s each on 16 vCPUs (AMD EPYC).", "r²SCAN+rVV10 elastic constants in VASP, 6 runs (96 to 103 atoms): 706 to 2,052 s each on 16 vCPUs (AMD EPYC, Intel Xeon).", "HSE06 levels in VASP, 4 runs (96 to 103 atoms): 186 to 424 s each on 16 vCPUs (AMD EPYC, Intel Xeon).", "r²SCAN optical spectrum in VASP, 4 runs (96 to 103 atoms): 902 to 1,196 s each on 16 vCPUs (AMD EPYC, Intel Xeon)."]}